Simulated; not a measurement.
{"formula": "Sr2NF", "space_group": "Fd-3m", "property": "Bader charges", "method": {"name": "r²SCAN, with Bader's analysis of the density", "program": "our DFT code", "known_error": "In our tests on over 100 crystals, our DFT code's and VASP's mean charges of an element differed by 0.01 e in the median, and by about 0.3 e at most, in perchlorates, where our DFT code's match a calculation with all the electrons."}, "notes": ["A Bader charge is not an oxidation state: in a salt it's usually smaller, and in an alloy it also counts how the atoms share the space.", "Our own script averages the atoms' charges, and gives any maximum of the density on a bond between two like atoms of a non-metal or metalloid to those atoms.", "The remaining notes are on the crystal's structure and ground state.", "The gap in r²SCAN is typically 20 to 30% too narrow, by our tests."], "values": {"mean_charges_e": {"Sr": 1.45, "N": -1.99, "F": -0.91}, "mean_basin_volumes_Å3": {"Sr": 18.6, "N": 21.0, "F": 17.2}}, "structure": {"origin_choice": 2, "cell": {"a": 10.643}, "sites": [["Sr", "32e", 0.2411, 0.2411, 0.2411], ["N", "16c", 0, 0, 0], ["F", "16d", 0.5, 0.5, 0.5]], "relaxed_in": "r²SCAN", "starting_structure": "a calculated one from the Open Quantum Materials Database"}, "ground_state": {"method": "r²SCAN", "program": "our DFT code", "energy_above_hull_meV_per_atom": 0, "magnetic_order": "none"}, "run_times": {"this_property": ["Our DFT code, r²SCAN single point with Bader charges (16 atoms, 5×5×5 k-mesh): 7 s on 4 vCPUs (AMD EPYC)."]}}